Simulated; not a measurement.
{"formula": "Pd2Ag3Au", "space_group": "P-3m1", "property": "electric field gradients and quadrupole couplings", "method": {"name": "r²SCAN", "program": "our DFT code", "known_error": "These runs use's own PAW data, which differ from the ground state's."}, "notes": ["The gradients are for atoms at rest. Vzz is the tensor's principal value of largest size. A coupling is the size of eQVzz/h, for the isotope's tabulated quadrupole moment Q (Stone, IAEA, INDC(NDS)-0833, 2021). A site's number counts its element's sites in the structure's order.", "Spin–orbit coupling is left out, which can move the gradients at and beside Au. In our tests it moved some heavy elements' by next to nothing, and Bi's in Bi₂Se₃ by over half."], "caution": "Some of these results are doubtful; see the notes after them.", "structure": {"cell": {"a": 5.716, "c": 6.963}, "sites": [["Pd", "1a", 0, 0, 0], ["Pd", "3e", 0.5, 0, 0], ["Ag", "6i", 0.1668, 0.8332, 0.3296], ["Au", "2d", "1/3", "2/3", 0.674]], "relaxed_in": "r²SCAN", "starting_structure": "a calculated one from the Alexandria database"}, "values": {"sites": {"Pd1": {"Vzz_1e21_V_per_m2": 1.33, "asymmetry": 0.0, "isotope": "105Pd", "quadrupole_coupling_size_MHz": 21.2, "highest_NQR_line_MHz": 6.35}, "Pd2": {"Vzz_1e21_V_per_m2": 1.06, "asymmetry": 0.44, "isotope": "105Pd", "quadrupole_coupling_size_MHz": 17.0, "highest_NQR_line_MHz": 4.91}, "Ag": {"Vzz_1e21_V_per_m2": 2.38, "asymmetry": 0.35}, "Au": {"Vzz_1e21_V_per_m2": -3.16, "asymmetry": 0.0, "Vzz_axis": "along c", "isotope": "197Au", "quadrupole_coupling_size_MHz": 41.8, "highest_NQR_line_MHz": 20.9}}}, "ground_state": {"method": "r²SCAN", "program": "our DFT code", "energy_above_hull_meV_per_atom": 19, "magnetic_order": "none"}, "notes_on_the_results": {"notes": ["By Löwdin's projections in our DFT code, Au's d orbitals hold 9.78 electrons, and dxy + dx²−y² − (dxz + dyz)/2 − dz² is +0.01, with z along the axis of Vzz. These counts move charge from anions to cations, so they compare only between sites with like neighbours, and to about 0.03 electron. A positive imbalance makes Vzz more positive, but uneven p orbitals, which aren't counted, often outweigh it.", "The gradient at Pd1 and Pd2 is what is left of large parts that cancel. In our repeats of gradients over 0.3 × 10²¹ V/m² that passed our other checks, our DFT code's and VASP's sizes differed by over a quarter at 3 of 36 sites of Pd.", "The gradient at Au is less sure than the known error says. Those of linear gold(I) were 11 to 38% too small, and those of square-planar gold(III) up to 1.9 mm/s off, most of all where the measured one is near zero.", "At Pd1, Pd2 and Ag, a coarser mesh of k-points may change the gradient by up to a quarter, or by 0.04 × 10²¹ V/m² where it is small.", "The remaining notes are on the crystal's structure and ground state.", "Another structure of this formula, one from Alexandria in space group Cmmm, lies 14 meV per atom below the crystal."]}, "run_times": {"this_property": ["Our DFT code, r²SCAN single point with electric field gradients (12 atoms, 972 k-points): 2.3 min on 4 vCPUs (Intel Xeon).", "Our DFT code, r²SCAN single point with electric field gradients on a coarser k-mesh as a check (12 atoms, 525 k-points): 53 s on 4 vCPUs (Intel Xeon).", "Our DFT code, r²SCAN single point (12 atoms, 525 k-points): 50 s on 4 vCPUs (Intel Xeon).", "Together these used 16 vCPU-minutes."]}}